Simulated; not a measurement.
{"formula": "Ca2(PO4)Cl", "space_group": "Pbcm", "property": "band gap", "method": {"name": "HSE06, without phonons or spin–orbit coupling, but for the values that name the coupling", "program": "dft"}, "notes": ["Coordinates of k are in the reciprocal axes of the conventional cell."], "structure": {"cell": {"a": 6.169, "b": 6.984, "c": 10.798}, "sites": [["Ca", "4c", 0.1323, 0.25, 0], ["Ca", "4d", 0.37, 0.5286, 0.25], ["P", "4c", 0.6358, 0.25, 0], ["O", "8e", 0.217, 0.576, 0.0231], ["O", "8e", 0.4878, 0.2284, 0.6151], ["Cl", "4d", 0.0124, 0.2878, 0.25]], "relaxed_in": "r²SCAN", "starting_structure": "a measured one from the Crystallography Open Database"}, "values": {"band_gap_eV": 7.01, "gap_type": "direct", "valence_top_at": "Γ", "conduction_bottom_at": "Γ", "least_direct_gap_eV": 7.01, "band_gap_with_spin_orbit_eV": 7.01}, "ground_state": {"method": "r²SCAN", "program": "dft", "energy_above_hull_meV_per_atom": 0, "band_gap_eV": 6.12, "magnetic_order": "none"}, "notes_on_the_results": {"notes": ["The valence bands are as high at the zone-boundary point k = (0.5, 0, 0), to within 0.01 eV.", "Spin–orbit coupling doesn't change the gap in r²SCAN on this structure, and so is taken not to change HSE06's."], "on_the_method": {"known_error": "In our tests on 19 crystals other than halides to which it gave over 6 eV, HSE06 missed the measured gap, mostly an edge of absorption, by 0.65 eV on average, and was usually too narrow."}}, "run_times": {"this_property": ["HSE06 single point with band energies (32 atoms, 18 k-points, bands at 7 k-points): 48 s on 16 vCPUs (AMD EPYC).", "r²SCAN+SOC single point with band energies (32 atoms, 24 k-points, with a search for the band edges over many further k-points): 31 s on 16 vCPUs (AMD EPYC).", "Together these used 21 vCPU-minutes.", "Of these, the runs added for a study of the band edges with spin–orbit coupling (methods run: r²SCAN+SOC) used 8.3 vCPU-minutes.", "A calculation may also rest on runs that weren't added for it."]}}